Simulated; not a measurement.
{"formula": "PtP2", "space_group": "Pa-3", "property": "surface energy and band edges", "of": {"face": "(1 1 0)", "termination": "P, with Pt2P2 at 0.89 Å beneath it as cut"}, "method": {"name": "r²SCAN on a slab, with HSE06 for the band edges that are marked so", "program": "dft", "known_error": "In our tests on ten faces, ionisation energies were on average 0.4 eV off in HSE06 and 0.8 in r²SCAN, and up to 1.1 and 1.7 too low (MgO), and seven faces' affinities 0.3 and 0.4 eV off on average, and up to 0.9 and 1.2; the surface energy is untested."}, "notes": ["The band edges are the crystal's own, and leave out the face's states in the gap.", "The cut breaks 17.3 Pt–P (2.40 Å) bonds per nm², for the two new faces together.", "The slab is bare and stoichiometric. A learned potential (PET-OMat) chose its cut and starting positions, from which r²SCAN relaxed it, with its middle held. A reconstruction may have been missed.", "The values leave out spin–orbit coupling.", "The remaining notes are on the crystal's structure and ground state.", "The gap in r²SCAN is typically 20 to 30% too narrow, by our tests."], "caution": "Some of these results are doubtful; see the notes after them.", "structure": {"cell": {"a": 5.725}, "sites": [["Pt", "4a", 0, 0, 0], ["P", "8c", 0.39, 0.39, 0.39]], "relaxed_in": "r²SCAN", "starting_structure": "a measured one from the Crystallography Open Database", "slab": {"atoms": 60, "thickness_A": 20.2, "surface_cell": {"a": 5.73, "b": 8.1, "gamma": 90.0}}}, "values": {"surface_energy_J_per_m2": 1.98, "ionisation_energy_eV": 5.5, "electron_affinity_eV": 4.18, "ionisation_energy_hse06_eV": 5.65, "electron_affinity_hse06_eV": 3.96, "gap_at_face_eV": 0.17, "filled_surface_states_above_valence_top_eV": 0.32, "empty_surface_states_below_conduction_bottom_eV": 0.83, "tensile_surface_stress_averaged_over_directions_N_per_m": 1.5, "outer_atoms_move_out_from_slab_middle_A": {"P": -0.03}}, "ground_state": {"method": "r²SCAN", "program": "dft", "energy_above_hull_meV_per_atom": 0, "magnetic_order": "none"}, "notes_on_the_results": {"notes": ["Relaxing forms new P–P bonds of 2.34 Å.", "The final run, on a finer mesh than the relaxation's, leaves forces of up to 0.13 eV/Å, so the moves are rough.", "The remaining notes are on the crystal's structure and ground state.", "Learned potentials relaxed some other structures of this formula and put them higher, and DFT didn't calculate them, so one may still be lower."]}, "run_times": {"this_property": ["The learned potential PET-OMat, first guess at the structure, which DFT may not use (12 atoms): 9 s on 4 vCPUs (Intel Xeon).", "The learned potential PET-OMat, screening and relaxations of candidate slabs, 3 runs (at most 128 atoms): from 1.8 min (1 face) to 4.2 min (8 faces) on 16 vCPUs (AMD EPYC), summing to 8.2 min.", "r²SCAN relaxation in a fixed cell, 7 runs (cell with vacuum): from 14 s (48 atoms, 4 k-points, 6 steps) to 48 s (60 atoms, 12 k-points, 5 steps) on 16 vCPUs (AMD EPYC), summing to 3.0 min.", "r²SCAN single point, 8 runs: from 12 s (12 atoms, 150 k-points) to 83 s (12 atoms, 980 k-points) on 4 vCPUs (AMD EPYC), summing to 4.3 min.", "r²SCAN single point, 11 runs: from 10 s (48 atoms, 9 k-points, cell with vacuum) to 8.9 min (144 atoms, 28 k-points, cell with vacuum) on 16 vCPUs (AMD EPYC), summing to 17 min.", "r²SCAN single point with band energies, 2 runs (cell with vacuum): 67 s (36 atoms, 25 k-points, bands at 28 k-points) and 1.8 min (60 atoms, 20 k-points, bands at 22 k-points) on 16 vCPUs (AMD EPYC).", "r²SCAN single point with band energies, 2 runs (12 atoms, bands at 1 k-point): 8 s (5×5×5 k-mesh) and 8 s (54 k-points) on 4 vCPUs (AMD EPYC).", "HSE06 single point with band energies (12 atoms, 5×5×5 k-mesh, bands at 4 k-points): 19 s on 16 vCPUs (AMD EPYC).", "HSE06 single point, 3 runs (cell with vacuum): from 1.9 min (24 atoms, 9 k-points) to 13 min (48 atoms, 9 k-points) on 16 vCPUs (AMD EPYC), summing to 21 min.", "Together these used 14 vCPU-hours.", "These runs were for 5 cuts of its faces together."]}}